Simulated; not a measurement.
{"formula": "NiNb2Te2O10", "space_group": "P-1", "property": "refractive index and optical absorption", "method": {"name": "r²SCAN+U by independent particles, moved to HSE06's gap, without excitons, local fields, phonons or spin–orbit coupling", "program": "dft", "known_error": "We have no test on magnets, and in our tests on 54 other crystals with direct gaps over 1.2 eV, it missed the refractive index measured below the gap by 3% on average."}, "notes": ["In a magnet one shift for all transitions is crude, and those within an ion's own shell, which colour many such crystals, are missing. If p, d or f levels of Te form a band edge, spin–orbit coupling mixes them, which can brighten a weak or forbidden transition, though not one that parity forbids, and can shrink the spread between polarisations.", "The onsets share the error of HSE06's gap. In our tests on 44 magnetic insulators of 3d metals, HSE06 missed the measured gap, mostly an edge of absorption, by 0.7 eV on average, and was usually too wide.", "The remaining notes are on the crystal's structure and ground state.", "In our tests on oxides of divalent Mn or Ni, the gap in r²SCAN with a U was mostly too narrow, by up to 1.8 eV.", "r²SCAN+U can choose the wrong magnetic order, or give one to a crystal that really has none."], "caution": "The crystal's structure or ground state is in some doubt; see the notes after the results.", "values": {"refractive_index_at_long_wavelengths": 2.2, "electronic_permittivity": 4.86, "refractive_index_at_589_nm": 2.27, "refractive_index_at_589_nm_by_polarisation": {"at 34° from a": 2.17, "at 54° from c": 2.29, "at 42° from b": 2.36}, "birefringence_at_long_wavelengths": 0.176, "birefringence_at_589_nm": 0.197, "abbe_number": 24, "onset_of_direct_absorption_at_1_per_μm_eV": 4.4, "onset_above_band_gap_eV": 0.35, "onset_of_direct_absorption_at_10_per_μm_eV": 4.53, "direct_absorption_at_589_nm_per_μm": 0, "efficiency_of_an_ideal_solar_cell_0.5_μm_thick_by_direct_absorption_percent": 0.0}, "structure": {"cell": {"a": 4.976, "b": 6.581, "c": 6.621, "alpha": 83.35, "beta": 71.04, "gamma": 68.72}, "sites": [["Ni", "1a", 0, 0, 0], ["Nb", "2i", 0.3535, 0.3814, 0.8713], ["Te", "2i", 0.2761, 0.2078, 0.4044], ["O", "2i", 0.019, 0.2995, 0.0345], ["O", "2i", 0.28, 0.4006, 0.5975], ["O", "2i", 0.3072, 0.9693, 0.6722], ["O", "2i", 0.3259, 0.8681, 0.1547], ["O", "2i", 0.3967, 0.4153, 0.1794]], "relaxed_in": "r²SCAN+U (U = 2.4 eV on Ni)", "starting_structure": "a calculated one from the Open Quantum Materials Database"}, "ground_state": {"method": "r²SCAN+U", "program": "dft", "energy_above_hull_meV_per_atom": 10, "magnetic_order": "antiferromagnetic"}, "notes_on_the_results": {"notes": ["Every transition is moved up by 0.95 eV, which makes the least direct gap 4.15 eV, as in HSE06. The band gap in HSE06 is 4.05 eV, and without phonons nothing is absorbed between the two.", "The transition across r²SCAN+U's least direct gap is weak: its Kane energy 2|p|²/m is 0.04 eV, as a mean over polarisations. The first transition at that point whose mean Kane energy is 1 eV or more lies 0.49 eV higher.", "Some polarisation reaches 1 per μm at 4.38 eV, and at 4.48 eV all of them do, a spread of 0.10 eV. The first polarisation lies at 26° from c and the last at 51° from b, 88° apart.", "Up to 11 eV, the mean ε₂, smoothed by 0.1 eV, has a peak of 6.3 at 7.6 eV.", "The remaining notes are on the crystal's structure and ground state.", "In rougher runs, whose k-points may differ, another magnetic order lies only 1.9 meV per Ni above the one that is given, and has a gap in r²SCAN+U that is about 0.3 eV narrower."]}, "run_times": {"this_property": ["HSE06 single point with band energies (30 atoms, 16 k-points, bands at 4 k-points, spin-polarised): 61 s on 16 vCPUs (AMD EPYC).", "r²SCAN+U single point with independent-particle optics (30 atoms, 120 k-points, 251 bands, k·p interpolation between the k-points, spin-polarised): 3.0 min on 16 vCPUs (AMD EPYC).", "r²SCAN+U single point with independent-particle optics (30 atoms, 120 k-points, 1 k-point for the optics, 76 empty bands, spin-polarised): 88 s on 16 vCPUs (AMD EPYC).", "Together these used 88 vCPU-minutes."]}}